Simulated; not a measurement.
{"formula": "KAg2PS4", "space_group": "I-42m", "property": "relaxed structure and ground state", "method": {"name": "r²SCAN", "program": "VASP 6.6.1", "in_general": "The crystal is relaxed with density functional theory in VASP, a plane-wave PAW code, using r²SCAN, a meta-GGA functional, with spin. DFT starts from a learned potential's guess (PET-MAD or PET-OMat) where that lies near the starting structure, and from the starting structure too where the guess goes far. A few collinear magnetic orders are tried wherever a moment survives, and the relaxation keeps the starting symmetry unless such an order lowers it. All this is at 0 K, for perfectly ordered crystals, without zero-point energy, spin–orbit coupling, a Hubbard U or long-range dispersion forces. VASP gives the energies, forces and stresses, and our own optimiser moves the atoms and the cell, with the stress corrected for the finite cutoff."}, "values": {"volume_Å3_per_atom": 22.63, "density_g_per_cm3": 3.8, "formation_energy_eV_per_atom": -0.599, "cohesive_energy_eV_per_atom": 3.31, "band_gap_eV": 1.61, "least_direct_gap_eV": 2.09, "magnetic_order": "none"}, "structure": {"cell": {"a": 6.627, "c": 8.245}, "sites": [["K", "2a", 0, 0, 0], ["Ag", "4d", 0, 0.5, 0.25], ["P", "2b", 0, 0, 0.5], ["S", "8i", 0.1814, 0.1814, 0.3603]], "relaxed_in": "r²SCAN", "starting_structure": "a measured one from the Crystallography Open Database", "before_relaxation": {"space_group": "I-42m", "cell": {"a": 6.647, "c": 8.169}, "sites": [["K", "2a", 0, 0, 0], ["Ag", "4d", 0, 0.5, 0.25], ["P", "2b", 0, 0, 0.5], ["S", "8i", 0.1813, 0.1813, 0.3602]]}}, "measured": ["Measured at an unlisted temperature: a = 6.647 Å and c = 8.169 Å (Wu and Bensch, Journal of Solid State Chemistry, 2008; COD 1509658). The relaxed volume is 0.3% larger. In the measured cell, the relaxed fractional coordinates put every atom within 0.01 Å of its measured place."], "notes_on_the_results": {"notes": ["Relaxed KAg₂PS₄: space group I-42m, 8 atoms in the primitive cell, 22.63 Å³ per atom, 3.80 g/cm³", "Neighbours: K has 8 S (4 at 3.20 and 4 at 3.42 Å) [KS₈ triangular dodecahedron]. Ag has 4 S at 2.59 Å [AgS₄, with angles of 97 and 139°]. P has 4 S at 2.05 Å. S has 1 P at 2.05 Å, 2 Ag at 2.59 Å and 2 K at 3.20 and 3.42 Å. The shortest K–Ag distance is 3.90 Å.", "Formation energy: −0.599 eV per atom, from bcc K (space group Im-3m), fcc Ag (space group Fm-3m), black P (space group Cmce; measured enthalpies start from red P or else from white P, which lies higher) and orthorhombic S₈ (space group Fddd).", "Magnetism: no moments survive from a start with parallel spins.", "Band gap (r²SCAN): 1.61 eV, indirect, from the zone-boundary point k = (0, 0, 1) to Γ. The least direct gap is 2.09 eV, at the zone-boundary point k = (0, 0, 1). Here k is in the reciprocal axes of the conventional cell."]}, "run_times": {"this_calculation": ["VASP, r²SCAN single point, 2 runs (8 atoms): 81 s (3×3×3 k-mesh, spin-polarised, light settings) and 4.3 min (5×5×5 k-mesh) on 4 vCPUs (Intel Xeon).", "The learned potential PET-OMat, finite-difference Hessian to precondition DFT's relaxation (8 atoms): 10 s on 4 vCPUs (AMD EPYC).", "VASP, r²SCAN relaxation (8 atoms, 3×3×3 k-mesh, 3 steps): 6.2 min on 4 vCPUs (Intel Xeon).", "VASP, r²SCAN single point with band energies (8 atoms, 75 k-points, bands at 73 k-points): 7.7 min on 4 vCPUs (Intel Xeon).", "Together these used 79 vCPU-minutes."]}}